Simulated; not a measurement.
{"formula": "CsNaAgH3", "space_group": "P2_1/m", "property": "band gap", "method": {"name": "HSE06, without phonons or spin–orbit coupling, but for the values that name the coupling", "program": "dft", "known_error": "In our tests on 80 compounds of Cu or Ag, HSE06 missed the measured gap by 0.35 eV on average, and was usually too narrow."}, "notes": ["Coordinates of k are in the reciprocal axes of the conventional cell."], "values": {"band_gap_eV": 2.94, "gap_type": "indirect", "valence_top_at": "zone-boundary point k = (0.5, 0, −0.5)", "conduction_bottom_at": "Γ", "least_direct_gap_eV": 3.05, "least_direct_gap_at": "Γ", "band_gap_with_spin_orbit_eV": 2.93}, "structure": {"cell": {"a": 7.383, "b": 3.887, "c": 9.572, "beta": 115.19}, "sites": [["Cs", "2e", 0.3022, 0.25, 0.2743], ["Na", "2e", 0.1486, 0.25, 0.646], ["Ag", "2e", 0.6594, 0.25, 0.0499], ["H", "2e", 0.4806, 0.25, 0.8611], ["H", "2e", 0.7912, 0.25, 0.5001], ["H", "2e", 0.8811, 0.25, 0.209]], "relaxed_in": "r²SCAN", "starting_structure": "a calculated one from the Alexandria database"}, "ground_state": {"method": "r²SCAN", "program": "dft", "energy_above_hull_meV_per_atom": 67, "band_gap_eV": 2.44, "magnetic_order": "none"}, "notes_on_the_results": {"notes": ["The gap with spin–orbit coupling is HSE06's, less the 0.01 eV that the coupling takes from the gap in r²SCAN on this structure."]}, "run_times": {"this_property": ["HSE06 single point with band energies (12 atoms, 48 k-points, bands at 8 k-points): 22 s on 16 vCPUs (Intel Xeon).", "r²SCAN+SOC single point with band energies (12 atoms, 36 k-points, with a search for the band edges over many further k-points): 11 s on 16 vCPUs (Intel Xeon).", "Together these used 8.8 vCPU-minutes.", "Of these, the runs added for a study of the band edges with spin–orbit coupling (methods run: r²SCAN+SOC) used 2.9 vCPU-minutes.", "A calculation may also rest on runs that weren't added for it."]}}